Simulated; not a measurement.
{"formula": "MnCu3", "space_group": "Pm-3m", "property": "dilute substitutional solute", "of": {"solute": "Fe"}, "method": {"name": "r²SCAN supercell, relaxed in a fixed cell and corrected for its strain", "program": "dft", "known_error": "In pure non-magnetic metals, plain r²SCAN missed 22 measured heats of solution by 0.13 eV on average and up to 0.5, 32 changes of volume by 0.6 Å³ and up to 3.8, with transition metals' the worst, and 18 bindings with a vacancy by 0.07 eV and up to 0.2, and all three heats at saturation were 0.3 to 0.7 eV too high; no compound was checked; no magnet was checked in this functional."}, "notes": ["Those differ slightly, which adds to the error of any difference between the runs, and can by itself fail a check.", "One atom of Fe took the place of one of Cu or Mn in an antiferromagnetic supercell of 64 atoms that repeats every 10.3 Å, and the atoms were relaxed in the fixed cell. Each of three unlike sites was calculated.", "No site between the atoms was calculated. Each relaxation kept its starting symmetry, so a lower form with less would have been missed. Zero-point motion and the entropy of vibrations are left out.", "The remaining notes are on the crystal's structure and ground state.", "r²SCAN can give a metal moments that are too large, or that the real one lacks, and can choose the wrong order."], "caution": "The crystal's structure or ground state is in some doubt; see the notes after the results.", "structure": {"cell": {"a": 3.673}, "sites": [["Mn", "1a", 0, 0, 0], ["Cu", "3c", 0, 0.5, 0.5]], "relaxed_in": "r²SCAN", "starting_structure": "an ordered model of a disordered alloy, made by putting other elements into a structure from the Materials Project or the Crystallography Open Database and relaxing it with the learned potential PET-OMat"}, "values": {"replaces": "Cu", "heat_of_solution_from_its_element_eV": 0.37, "chemical_potential_of_the_replaced_atom_for_that_heat_from_its_element_eV": 0.0, "heat_of_solution_at_saturation_eV": 0.37, "change_of_volume_Å3_per_solute_atom": -0.4, "solute_moment_μB": 2.8}, "ground_state": {"method": "r²SCAN", "program": "dft", "energy_above_hull_meV_per_atom": 51, "magnetic_order": "antiferromagnetic"}, "notes_on_the_results": {"notes": ["Its heat of solution on Cu is 0.37 eV, counted from ferromagnetic bcc Fe (space group Im-3m). That is for the growth of the host that favours the solute most, with a chemical potential, counted from the element at 0 K, of 0.00 eV for Cu, in equilibrium with solid Mn₂Cu from our own calculations. It would be 0.48 eV on Cu and 0.53 eV on Mn, in the growth that favours each. None of the compounds of Fe that were calculated would form first in that growth, so the heat at saturation is the same. The higher that is, the less dissolves. The host lies 51 meV per atom above its competing phases, which set the chemical potentials. Its own atoms' are on average that much higher, and one element's may be several times that, which would shift the heats. r²SCAN puts the magnetic metal Fe too low in energy beside many of its compounds, so a heat that is counted from it may be some tenths of an eV too high, above all where the solute loses its moment.", "Relaxing moves the nearest atoms: 4 Mn by under 0.01 Å on average; 8 Cu by under 0.01 Å on average. By the cell's stress and the host's bulk modulus, each atom of Fe would shrink the crystal by 0.4 Å³, or 3% of a mean atom's volume. The Fe has a moment of 2.77 μB. A real solute's may fluctuate or be screened, which this calculation can't show, and its size and heat depend on it. The cell has a net moment of 2.72 μB, along the solute's.", "The remaining notes are on the crystal's structure and ground state.", "Another structure of this formula, one from the Materials Project in space group P6_3/mmc, lies 16 meV per atom below the crystal.", "In its magnetic order, a distortion strains the crystal by up to 1.4%, which is averaged out in the structure that is given."]}, "run_times": {"this_property": ["Choice of a supercell: 2 s on 16 vCPUs (AMD EPYC).", "r²SCAN single point, 11 runs (spin-polarised): from 12 s (8 atoms, 1,600 k-points) to 8.2 min (64 atoms, 200 k-points) on 16 vCPUs (AMD EPYC), summing to 25 min.", "r²SCAN relaxation in a fixed cell, 6 runs (64 atoms, 3×3×3 k-mesh, spin-polarised): from 50 s (3 steps) to 3.5 min (4 steps) on 16 vCPUs (AMD EPYC), summing to 10 min.", "r²SCAN single point (64 atoms, 3×3×3 k-mesh, spin-polarised): 2.8 min on 16 vCPUs (AMD EPYC).", "Together these used 10 vCPU-hours.", "Its runs, timed or not, include those on the perfect crystal, but not any shared ones behind its elements' energies and its competing phases."]}}